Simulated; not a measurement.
{"formula": "Y2Pd9Cu", "space_group": "P4/mmm", "property": "orbital make-up of the electronic states", "method": {"name": "r²SCAN, with Löwdin's projections of the states", "program": "our DFT code", "known_error": "In our tests on 61 crystals, our DFT code and VASP agreed within 0.05 eV on a centre and 1 point on a share nine times in ten, but another choice of orbitals often changes a share by 10 to 60% of itself, and typically moves a centre by 0.1 eV, or by 0.3 for an early metal's d and 0.7 for a metal's p."}, "notes": ["Our DFT code projects the states on free atoms' orbitals, made orthogonal by Löwdin's method, and our own script averages over energy, so counts and shares are approximate.", "A shell's centre is the mean energy of the middle 80% of its filled states, over all its element's atoms, and its marks are the means around their 10% and 90% points. Its count includes its share of the bonds, so a formally empty shell has one too.", "Energies are from the Fermi level, and states are counted down to −12 eV, or −17 for Y 4d. A shell may have gaps between its marks, so its centre is a mean and needn't be a level. Weight in a distant band can pull a mark far out, and the centre too.", "Densities of states are of both spins, and are converged to about 5%, except beside narrow peaks and in dips. Those at the Fermi level are averaged over about 0.1 eV, so beside a steep edge they take in its tail.", "The rest of the states lies in shells that aren't named, such as most elements' outer s, or in no orbital, as between the atoms. Most metals' empty p shells aren't projected on, so their neighbours' counts and shares take in part of that weight.", "The d shell of Y is wide enough to take in part of the neighbours' states, so its weight in the filled states and at the Fermi level can be too high."], "caution": "The crystal's structure or ground state is in some doubt; see the notes after the results.", "values": {"filled_shells": {"Y 4d": {"electrons_per_atom": 2.0, "centre_eV": -2.89, "lower_mark_eV": -4.5, "upper_mark_eV": -0.8}, "Pd 4d": {"electrons_per_atom": 9.3, "centre_eV": -2.59, "lower_mark_eV": -4.2, "upper_mark_eV": -0.8}, "Cu 3d": {"electrons_per_atom": 9.8, "centre_eV": -2.03, "lower_mark_eV": -3.6, "upper_mark_eV": -0.9}}, "states_at_the_fermi_level_per_eV_per_atom": 0.9, "mean_states_per_eV_per_atom_in_ranges_from_the_fermi_level": {"−1.5 to 0 eV": 1.34, "−0.3 to 0 eV": 0.9, "0 to 0.3 eV": 0.55, "0 to 1.5 eV": 0.25}, "shares_at_the_fermi_level_percent": {"Pd 4d": 67, "Y 4d": 10, "Cu 3d": 4, "the rest": 19}, "states_at_the_fermi_level_per_eV_per_atom_of_its_element": {"Y 4d": 0.53, "Pd 4d": 0.81, "Cu 3d": 0.45}}, "structure": {"cell": {"a": 4.054, "c": 11.837}, "sites": [["Y", "2g", 0, 0, 0.3242], ["Pd", "1c", 0.5, 0.5, 0], ["Pd", "2e", 0, 0.5, 0.5], ["Pd", "2h", 0.5, 0.5, 0.3266], ["Pd", "4i", 0, 0.5, 0.1513], ["Cu", "1a", 0, 0, 0]], "relaxed_in": "r²SCAN", "starting_structure": "a calculated one from the Alexandria database"}, "ground_state": {"method": "r²SCAN", "program": "our DFT code", "energy_above_hull_meV_per_atom": 32, "magnetic_order": "ferromagnetic", "kind_of_order_is_decided_in_this_method": false}, "notes_on_the_results": {"notes": ["Within 1.5 eV of the Fermi level the density of states, per eV and atom and averaged over about 0.1 eV, is highest (2.34) at the lower end of that range. Within 1.5 eV of the Fermi level it is lowest (0.063) at the upper end of that range.", "The remaining notes are on the crystal's structure and ground state.", "The magnetic order is undecided, since the lowest states are too close to rank with confidence. DFT often gives a metal weak moments that the real one lacks, so this one's may not be real."]}, "run_times": {"this_property": ["Our DFT code, r²SCAN single point with density of states, 2 runs (12 atoms, 1,536-point k-mesh for the density of states, spin-polarised): 50 s (243 k-points) and 67 s (845 k-points) on 16 vCPUs (AMD EPYC)."]}}